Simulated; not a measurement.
{"formula": "Ce4GaSbS9", "space_group": "Aea2", "property": "a calculation that gave no result", "of": {"calculation": "relaxation and ground state"}, "method": {"name": "r²SCAN", "program": "dft"}, "structure": {"cell": {"a": 13.883, "b": 14.3, "c": 14.41}, "sites": [["Ce", "8b", 0.1006, 0.1723, 0], ["Ce", "8b", 0.1038, 0.1134, 0.439], ["Ce", "8b", 0.1792, 0.1659, 0.7137], ["Ce", "8b", 0.1848, 0.3916, 0.4852], ["Ga", "8b", 0.0933, 0.3961, 0.2243], ["Sb", "8b", 0.1148, 0.425, 0.7558], ["S", "4a", 0, 0, 0.0041], ["S", "4a", 0, 0, 0.6376], ["S", "8b", 0.0001, 0.3078, 0.3212], ["S", "8b", 0.0689, 0.2518, 0.5718], ["S", "8b", 0.0801, 0.0922, 0.2405], ["S", "8b", 0.1003, 0.4116, 0.9249], ["S", "8b", 0.1888, 0.3058, 0.13], ["S", "8b", 0.2005, 0.4875, 0.3084], ["S", "8b", 0.2486, 0.0579, 0.5648], ["S", "8b", 0.2485, 0.2349, 0.3806]], "relaxed_in": null, "starting_structure": "a measured one from the Crystallography Open Database"}, "notes_on_the_results": {"notes": ["It was stopped before it finished."]}, "run_times": {"relaxation_and_ground_state": ["The learned potential PET-MAD, first guess at the structure, which DFT may not use (60 atoms): 13 s on 4 vCPUs (Intel Xeon).", "r²SCAN single point, 32 runs (60 atoms, 8 k-points, spin-polarised): from 28 min to 87 min (both of those: light settings) on 16 vCPUs, summing to 30 h.", "r²SCAN single point, 4 runs (spin-polarised): from 49 min (120 atoms, 4 k-points, light settings) to 3.0 h (60 atoms, 32 k-points) on 32 vCPUs, summing to 7.4 h.", "r²SCAN relaxation, with its SCF unconverged, 3 runs (60 atoms, spin-polarised): from 8.1 min (8 k-points) to 45 min (32 k-points) on 16 vCPUs, summing to 78 min.", "r²SCAN relaxation, 3 runs (60 atoms, spin-polarised): from 1.7 h (16 k-points, 9 steps) to 2.6 h (32 k-points, 6 steps) on 32 vCPUs, summing to 6.2 h.", "r²SCAN single point, with its SCF unconverged, 16 runs (spin-polarised): from 9.8 min (60 atoms, 8 k-points, light settings) to 70 min (60 atoms, 32 k-points) on 16 vCPUs, summing to 7.2 h.", "r²SCAN single point, 31 runs (60 atoms, 8 k-points, light settings): from 31 s to 5.0 min (spin-polarised) on 16 vCPUs, summing to 96 min.", "Together these used 1076 vCPU-hours."]}}